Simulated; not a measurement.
{"formula": "Ti5Si4", "space_group": "P4_12_12", "property": "relaxed structure and formation energy", "method": {"name": "r²SCAN", "program": "dft", "known_error": "On alloys and other crystals with few anions or none in our tests, it missed measured formation enthalpies by 0.05 eV per atom and volumes by 1.5% on average."}, "notes": ["A learned potential took the relaxation's first steps, and DFT finished it. No distortion of lower symmetry was looked for, except any that an order of spins or orbitals brings, so the crystal may be unstable against one.", "The hull is built from a list of measured and predicted phases of these elements, in the same method. Most of those were relaxed by a learned potential and then loosely by DFT, which in a few left the potential's cell as it was.", "In our tests the cohesive energies of 22 transition metals missed by 0.4 eV per atom on average, and a compound carries its elements' errors in proportion.", "The states at the Fermi level are averaged over about 0.1 eV.", "A label such as Ti1 counts that element's sites, in the structure's order.", "The formation energy is relative to ω-Ti (lower in r²SCAN than its usual form) and diamond Si."], "caution": "Some of these results are doubtful; see the notes after them.", "values": {"formation_energy_eV_per_atom": -0.819, "energy_above_hull_meV_per_atom": 0, "cohesive_energy_eV_per_atom": 5.5, "band_gap_eV": 0.0, "states_at_fermi_level_per_eV_per_atom": 0.6, "unenhanced_sommerfeld_coefficient_mJ_per_K2_per_mol_of_atoms": 1.42, "density_g_per_cm3": 4.3, "volume_Å3_per_atom": 15.09, "magnetic_order": "none", "dimensions_of_bonding": 3, "is_polar": false, "nearest_neighbours_Å": {"Si–Si": 2.42, "Ti–Si": 2.46}, "neighbours": {"Ti1": "6 Si (2 at 2.57, 2 at 2.62 and 2 at 2.69 Å) and 8 Ti (2 at 2.83, 2 at 2.93 and 4 at 3.10 Å)", "Ti2": "7 Si at 2.59 to 2.86 Å and 11 Ti at 3.10 to 3.57 Å", "Ti3": "6 Si at 2.46 to 2.62 Å and 10 Ti at 2.83 to 3.57 Å", "Si1": "1 Si at 2.42 Å and 8 Ti at 2.50 to 2.85 Å", "Si2": "1 Si at 2.42 Å and 8 Ti at 2.46 to 2.86 Å"}, "lowest_mixture_of_other_formulas": [{"formula": "TiSi", "space_group": "Pnma", "share_of_atoms": 0.556, "formation_energy_eV_per_atom": -0.796, "structure_is_from": "the Materials Project"}, {"formula": "Ti5Si3", "space_group": "P6_3/mcm", "share_of_atoms": 0.444, "formation_energy_eV_per_atom": -0.802, "structure_is_from": "the Materials Project"}], "energy_above_that_mixture_meV_per_atom": -21}, "measured": ["Measured: density 4.25 g/cm³ (tetragonal).", "Measured: formation enthalpy -683 kJ/mol (mass spectrometry).", "Measured: formation enthalpy -707 kJ/mol (direct reaction calorimetry)."], "structure": {"cell": {"a": 6.684, "c": 12.157}, "sites": [["Ti", "4a", 0.1712, 0.1712, 0], ["Ti", "8b", 0.0027, 0.3457, 0.2178], ["Ti", "8b", 0.0041, 0.8507, 0.1219], ["Si", "8b", 0.0451, 0.3007, 0.8131], ["Si", "8b", 0.1426, 0.7946, 0.9228]], "relaxed_in": "r²SCAN", "before_relaxation": {"source": "a calculated one from the Materials Project", "space_group": "P4_12_12", "cell": {"a": 6.689, "c": 12.158}, "sites": [["Ti", "4a", 0.1711, 0.1711, 0], ["Ti", "8b", 0.0026, 0.3454, 0.2179], ["Ti", "8b", 0.0041, 0.8509, 0.1221], ["Si", "8b", 0.0454, 0.3009, 0.8132], ["Si", "8b", 0.1424, 0.7942, 0.9228]]}}, "notes_on_the_results": {"notes": ["Another structure of this formula, one built by analogy with a form of Ti₅Ge₄, in space group Pnma, lies 4 meV per atom above the crystal, which counts as a tie, and has nearly the same volume.", "The relaxed crystal is itself among the listed phases, one from the Materials Project, and the Materials Project or the COD lists a sample in its space group.", "No lower state came from starting with parallel or opposed spins."]}, "run_times": {"relaxation_and_ground_state": ["The learned potential PET-MAD, first guess at the structure, which DFT may not use (36 atoms): 10 s on 4 vCPUs (AMD EPYC).", "r²SCAN single point, 8 runs (36 atoms): from 60 s (64 k-points, light settings) to 9.3 min (64 k-points, spin-polarised, light settings) on 4 vCPUs, summing to 39 min.", "r²SCAN single point, 5 runs (36 atoms): from 23 s (192 k-points) to 3.5 min (64 k-points, spin-polarised, light settings) on 16 vCPUs, summing to 6.7 min.", "r²SCAN single point, 2 runs (spin-polarised, light settings): 15 s (36 atoms, 64 k-points) and 26 s (72 atoms, 32 k-points) on one H100 GPU.", "r²SCAN relaxation (36 atoms, 64 k-points, 4 steps): 47 s on 16 vCPUs (AMD EPYC).", "r²SCAN single point with band energies (36 atoms, 100 k-points, bands at 63 k-points): 67 s on 16 vCPUs (AMD EPYC).", "Together these used 4.9 vCPU-hours and 42 s of an H100."]}}